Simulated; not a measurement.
{"formula": "Co3Ni2Rh", "space_group": "Fddd", "property": "magnetocrystalline anisotropy and orbital moments", "method": {"name": "r²SCAN with spin–orbit coupling, in the projected form, by second variation, summed by tetrahedra, without the spins' canting", "program": "dft", "known_error": "On 20 ferromagnetic metals in our tests, given their measured structures and orders, it had the measured easy direction for 16 and the anisotropy constant within a factor of two for 10, but another order can reverse its sign. r²SCAN has no unique form for spins that can tilt. On 60 random magnets with small cells, in the DFT code but with smearing, older PAW data and coarser k-meshes, the spin–orbit part in its multicollinear form, which we trust less, differed from the projected form's by a median of 21%, and had the other sign for 6."}, "notes": ["The anisotropy is for 0 K, and includes the dipolar energy. We haven't tested the orbital moments against measurements.", "An element's sites are numbered as they come in the structure.", "The remaining notes are on the crystal's structure and ground state.", "r²SCAN puts the magnetic metals Cr, Fe and Co too low in energy beside many of their compounds, so one that has been made can seem unstable, most of all where that element is among its competing phases.", "r²SCAN can give a metal moments that are too large, or that the real one lacks, and can choose the wrong order."], "caution": "Some of these results are doubtful; see the notes after them.", "structure": {"origin_choice": 2, "cell": {"a": 5.12, "b": 6.932, "c": 15.343}, "sites": [["Co", "8a", 0.125, 0.125, 0.125], ["Co", "16g", 0.125, 0.125, 0.4572], ["Ni", "16g", 0.125, 0.125, 0.2881], ["Rh", "8b", 0.125, 0.125, 0.625]], "relaxed_in": "r²SCAN", "starting_structure": "a calculated one from the Alexandria database"}, "values": {"anisotropy_constant_MJ_per_m3": 0.022, "anisotropy_energy_meV_per_magnetic_atom": 0.0019, "easy_axis": "c", "hard_axis": "a", "direction_is_clear_of_the_k_point_error": false, "spin_magnetisation_T": 1.37, "orbital_moments_μB": {"spins along c": {"Co1": 0.081, "Co2": 0.08, "Ni": 0.048, "Rh": 0.056}, "spins along b": {"Co1": 0.083, "Co2": 0.082, "Ni": 0.041, "Rh": 0.052}}}, "ground_state": {"method": "r²SCAN", "program": "dft", "energy_above_hull_meV_per_atom": 30, "magnetic_order": "ferromagnetic"}, "notes_on_the_results": {"notes": ["Spin–orbit coupling is added to the collinear state by second variation. In r²SCAN the spin moments within atomic spheres are Co1 2.08, Co2 2.05, Ni 0.79, Rh 0.83 μB. The magnetic atoms are taken to be those of Co1, Co2 and Ni.", "The easiest direction comes out as c. Spins along b cost 0.0019 meV per magnetic atom more, and along a, the hardest, 0.0418. The barrier between the first two is K = 0.022 MJ/m³, to within about 0.025 from the k-points and how they are summed. K is too near its error, so which direction is easier isn't settled.", "In meV per magnetic atom, the energy along b less that along c is made of +0.0071 from spin–orbit coupling in second variation with smearing, −0.0029 from removing the smearing and −0.0023 from the dipolar fields between the atoms (without a sample's shape). Half the change in each element's spin–orbit energy is Co −0.0325, Ni +0.0376, Rh +0.0019. That splits what two elements cause together equally between them, and would add up to the first part if second order were exact.", "Orbital moments are means over a site's atoms, projected on orthogonalised (Löwdin) atomic orbitals, in second variation, and positive where parallel to the atom's spin.", "The anisotropy field 2|K|/M would be 0.040 T and the hardness 0.12, but no field, magnetic hardness or energy product is given as a value, since K's sign isn't settled.", "The elements' parts nearly cancel, so second variation may be far off a self-consistent result.", "The dipolar part is summed over the spin density of the run without spin–orbit coupling. It leaves out each atom's field on itself, taking an atom to be all the points that lie nearest to it.", "In its projected form, r²SCAN sees the spin density only along the direction that is being tested, so a tilt of the spins away from that direction has no exchange field. Symmetry lets the spins cant when they lie along some of these directions. The projected form leaves out the energy of that canting, which can exceed the whole anisotropy, and reverse its sign.", "The finest k-mesh has 8,019 points. The directions' energies are summed on it by tetrahedra, which have no smearing but converge more slowly with the k-mesh. The density, the spin and orbital moments and the elements' shares have a Gaussian smearing of 0.1 eV. The PAW data and the cutoff, of 561 eV, are the defaults of the DFT code.", "The remaining notes are on the crystal's structure and ground state.", "The ground state leaves out spin–orbit coupling, which is strong on Rh, and can change or remove the moments, and with them the order and any gap."]}, "run_times": {"this_property": ["r²SCAN single point (12 atoms, 297 k-points, spin-polarised): 37 s on 8 vCPUs (Intel Xeon).", "NumPy and SciPy, dipolar sum over the spin density: 6 s on 8 vCPUs (Intel Xeon).", "r²SCAN single point with force-theorem magnetic anisotropy, continued from the converged state, 2 runs (12 atoms, 297 k-points, spin-polarised): 8.7 min (2,376-point k-mesh for the non-self-consistent bands) and 17 min (8,019-point k-mesh for the non-self-consistent bands) on 8 vCPUs (Intel Xeon).", "Together these used 3.5 vCPU-hours."]}}